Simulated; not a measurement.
{"formula": "Ca3Ga2Ge4O14", "space_group": "C2", "property": "surface energy and band edges", "of": {"face": "(1 0 0)", "termination": "O, with Ca at 0.77 Å beneath it as cut"}, "method": {"name": "r²SCAN on a slab, with HSE06 for the band edges that are marked so", "program": "dft", "known_error": "In our tests on ten faces, ionisation energies were on average 0.4 eV off in HSE06 and 0.8 in r²SCAN, and up to 1.1 and 1.7 too low (MgO), and seven faces' affinities 0.3 and 0.4 eV off on average, and up to 0.9 and 1.2; the surface energy is untested."}, "notes": ["The cut parts groups that share a corner in the crystal, and leaves the bridging O on only one of them. Such a face may bond again in a way that wasn't found, and lie much lower.", "The band edges are the crystal's own, and leave out the face's states in the gap.", "The cut isn't flat, but goes round some atoms.", "The cut breaks 14.8 Ca–O (2.40 to 2.92 Å) and 4.9 Ga–O (1.90 Å) bonds per nm², for the two new faces together.", "The slab is bare and stoichiometric. A learned potential (PET-OMat) chose its cut and starting positions, from which r²SCAN relaxed it, with its middle held. A reconstruction may have been missed.", "The remaining notes are on the crystal's structure and ground state.", "The gap in r²SCAN is typically 20 to 30% too narrow, by our tests."], "caution": "Some of these results are doubtful; see the notes after them.", "values": {"surface_energy_J_per_m2": 0.93, "ionisation_energy_eV": 7.74, "electron_affinity_eV": 3.79, "ionisation_energy_hse06_eV": 8.58, "electron_affinity_hse06_eV": 3.49, "gap_at_face_eV": 3.1, "filled_surface_states_above_valence_top_eV": 0.85, "tensile_surface_stress_averaged_over_directions_N_per_m": 0.1, "outer_atoms_move_out_from_slab_middle_A": {"O": -0.08}}, "structure": {"cell": {"a": 13.868, "b": 8.166, "c": 4.97, "beta": 91.39}, "sites": [["Ca", "2a", 0, 0, 0], ["Ca", "4c", 0.2137, 0.3821, 0.9998], ["Ga", "4c", 0.1141, 0.7143, 0.4829], ["Ge", "2a", 0, 0.5912, 0], ["Ge", "2b", 0, 0.345, 0.5], ["Ge", "4c", 0.1688, 0.0919, 0.4663], ["O", "4c", 0.0351, 0.7608, 0.7634], ["O", "4c", 0.0681, 0.4384, 0.7556], ["O", "4c", 0.0713, 0.2045, 0.3127], ["O", "4c", 0.1095, 0.5579, 0.2168], ["O", "4c", 0.1539, 0.9033, 0.2997], ["O", "4c", 0.1651, 0.089, 0.8101], ["O", "4c", 0.2308, 0.6812, 0.6817]], "relaxed_in": "r²SCAN", "starting_structure": "a calculated one from the Materials Project", "slab": {"atoms": 69, "thickness_A": 20.8, "surface_cell": {"a": 4.97, "b": 8.17, "gamma": 90.0}}}, "ground_state": {"method": "r²SCAN", "program": "dft", "energy_above_hull_meV_per_atom": 31, "magnetic_order": "none"}, "notes_on_the_results": {"notes": ["The surface stress isn't converged with thickness: a thinner slab gives 0.3 N/m."]}, "run_times": {"this_property": ["The learned potential PET-OMat, first guess at the structure, which DFT may not use (23 atoms): 9 s on 4 vCPUs (Intel Xeon).", "The learned potential PET-OMat, screening and relaxations of candidate slabs, 3 runs (at most 128 atoms): from 1.8 min (1 face) to 16 min (15 faces) on 16 vCPUs, summing to 22 min.", "r²SCAN relaxation in a fixed cell, 6 runs (cell with vacuum): from 17 s (46 atoms, 8 k-points, 7 steps) to 84 s (115 atoms, 4 k-points, 6 steps) on 16 vCPUs (AMD EPYC), summing to 3.9 min.", "r²SCAN single point, 12 runs: from 15 s (23 atoms, 120 k-points) to 3.0 min (69 atoms, 77 k-points, cell with vacuum) on 16 vCPUs, summing to 11 min.", "r²SCAN single point, 4 runs: from 21 s (23 atoms, 54 k-points) to 30 s (23 atoms, 60 k-points) on 4 vCPUs (AMD EPYC), summing to 1.8 min.", "r²SCAN single point with band energies, 3 runs (cell with vacuum): from 72 s (69 atoms, 15 k-points, bands at 22 k-points) to 3.7 min (115 atoms, 9 k-points, bands at 17 k-points) on 16 vCPUs, summing to 7.9 min.", "r²SCAN single point with band energies (23 atoms, 36 k-points, bands at 1 k-point): 16 s on 4 vCPUs (AMD EPYC).", "HSE06 single point with band energies (23 atoms, 36 k-points, bands at 1 k-point): 30 s on 16 vCPUs (AMD EPYC).", "HSE06 single point, 2 runs (cell with vacuum): 55 s (46 atoms, 6 k-points) and 57 s (69 atoms, 4 k-points) on 16 vCPUs (AMD EPYC).", "Together these used 13 vCPU-hours.", "These runs were for 3 cuts of its faces together."]}}